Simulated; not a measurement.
{"material": "amorphous TiO₂", "defect": "interstitial Au", "method": "These results are calculated by density functional theory, in the hybrid HSE06 unless a key names another functional. The film is modelled by 6 periodic cells, with no surface, which were chosen from 8 for a low energy and a wide gap. First the learned potential PET-MAD-S 1.6 quenched them from the melt at about 50 K/ps, with springs to keep hot anions from pairing. r²SCAN then aged each by keeping whichever of over 100 local disturbances lowered it, and r²SCAN+rVV10 relaxed it to zero stress. Plain r²SCAN then relaxed its atoms once more. Each site is a random hollow of a cell. The film only relaxes about the defect, and isn't melted or annealed with it, so an impurity that was there during growth may be bonded otherwise. The search can move the defect by a bond or more, and to another place at each charge. Our plane-wave PAW DFT code relaxed each charge at fixed volume and spin, first in r²SCAN (500 eV) from distorted starts and from the neighbouring charges' structures, and then in HSE06 (450 eV) from the best of those, at Γ. Spin–orbit coupling and zero-point motion are left out. Charged cells have Kumagai and Oba's correction, and vertical levels that of Gake et al., both in our own code, with the film's dielectric constants from perturbation theory in r²SCAN, at Γ in one to three of its cells.", "known_error": "In our tests, mostly on vacancies, H and main-group guests in oxides and nitrides, a site's thermodynamic level in HSE06 moved by 0.05 eV in VASP at the same structures (root mean square), by 0.2 in a cell four times as large, and by 0.2 with 60% more starts, which moved a mean of six sites by 0.1. Most hardly moved, and a few by 1 eV or more. Those starts moved HSE06's vertical levels by 0.4 eV, and formation energies in both HSE06 and r²SCAN by 0.2, apart from two sites in Si₃N₄. Where we compared them, HSE06's gaps of such cells lay from about 1.5 eV under measured ones (SiO₂ and AlN) to about 1 over (Nb₂O₅), so whether a level near an edge is in a real film's gap isn't settled.", "check_against_measurements": "In HSE06, eleven vertical levels in amorphous oxides were 0.9 eV from measured absorption, photoemission and detrapping energies (root mean square), which misses our bar of 0.6, though an absorption also has the attraction that these leave out. The error in a change was 1.2 eV, against 2.1 for predicting none. HSE06's thermodynamic levels in two silicate glasses failed against redox potentials in melts: under 80% of pairs were in order, and changes were worse than predicting none. A melt compensates each charge and these cells don't, and the errors follow the defect's charge, by about 1 eV for each unit.", "definitions": "A level is the Fermi level at which two relaxed charges are equal in energy, whatever barrier lies between them. A vertical level keeps the atoms of its first charge, and has no attraction between electron and hole. Each method's edges are its own highest filled and lowest empty levels of the same cell with nothing added. They can be tail states, and they and the film's own traps can lie on the miscoordinated atoms that a fast quench leaves. U is the level at which a charge gains an electron less that at which it loses one. It is given only at sites where every carrier is on or beside the defect, and the spin on the Au changes in both steps with no bond between anions made or broken, so its mean needn't be the difference of the mean levels. A carrier counts as spread if under about half of it lies in a sphere of 15 atoms' volume. So small a cell can't hold a shallow, hydrogen-like state. A state with no unpaired electron is spin-restricted. Each method has its own state of each charge, which is the lowest that it found, except that one with a spread carrier has to be 0.7 eV lower to count, and one with a carrier trapped elsewhere 0.5 eV. Charges that weren't tried can be lower, as the film itself can trap further carriers. A bond is any contact within 0.45 Å of the covalent radii's sum that no third atom bridges at over 80°. Formation energies have the Fermi level at the method's own valence edge, and exchange atoms with fcc Au. They leave out what the glass itself gained, where undoing the defect shows a gain. If the Au held all the change, its formal valence would be the charge. An atom's spin or share is that in its Voronoi cell.", "charges_tried": ["+3", "+2", "+1", "0", "−1"], "site": "3 of 6", "place_angstrom": [4.19, 9.52, 3.57], "the_host_cells_atoms_by_number_of_bonds_in_r2scan": {"O": {"2": 15, "3": 51, "4": 6}, "Ti": {"5": 11, "6": 23, "7": 2}}, "structure_before_relaxing_made_from_the_r2scan_host": {"lattice_angstrom": [[10.487, 0.106, 0.014], [0.114, 10.981, 0.241], [0.017, 0.239, 10.713]], "positions_angstrom": {"O1": [6.76, 10.45, 10.22], "O2": [5.53, 4.83, 2.28], "O3": [4.77, 5.55, 10.15], "O4": [4.25, 8.07, 8.54], "O5": [6.57, 1.28, 1.33], "O6": [2.35, 3.66, 6.35], "O7": [2.44, 10.53, 4.53], "O8": [7.01, 5.62, 9.1], "O9": [0.89, 9.74, 0.11], "O10": [2.96, 9.18, 2.09], "O11": [5.14, 6.14, 7.32], "O12": [2.54, 11.28, 7.85], "O13": [1.26, 11.02, 2.43], "O14": [10.51, 5.24, 1.99], "O15": [5.25, 8.4, 5.93], "O16": [8.03, 5.24, 6.68], "O17": [10.33, 3.77, 10.89], "O18": [1.51, 1.32, -0.18], "O19": [10.34, 4.93, 7.31], "O20": [3.52, 6.74, 1.22], "O21": [10.3, 7.32, 6.8], "O22": [0.78, 2.41, 7.95], "O23": [7.03, 9.34, 4.1], "O24": [3.74, 6.77, 4.85], "O25": [6.07, 3.58, 7.82], "O26": [4.7, 3.18, 0.64], "O27": [0.74, 2.7, 3.22], "O28": [9.84, 6.08, 9.46], "O29": [2.83, 9.12, 6.83], "O30": [0.33, 7.08, 0.6], "O31": [8.21, 10.33, 1.95], "O32": [8.21, 3.77, 2.57], "O33": [4.35, 1.87, 6.59], "O34": [9.52, 1.55, 1.7], "O35": [2.28, 6.34, 6.64], "O36": [9.49, 0.78, 10.05], "O37": [1.32, 7.17, 3.48], "O38": [3.7, 0.89, 0.93], "O39": [1.83, 5.41, 9.43], "O40": [3.73, 10.24, 10.18], "O41": [3.15, 4.97, 3.31], "O42": [10.23, 10.97, 6.58], "O43": [1.46, 1.49, 5.5], "O44": [0.58, 9.13, 5.17], "O45": [6.75, 1.93, 5.93], "O46": [3.51, 2.12, 3.72], "O47": [2.32, 4.02, 0.86], "O48": [6.95, 8.31, 8.52], "O49": [8.75, 9.08, 10.48], "O50": [0.47, 4.95, 4.96], "O51": [6.54, 6.06, 4.81], "O52": [5.69, 9.83, 1.75], "O53": [7.14, 3.56, 0.11], "O54": [5.52, 7.39, 3.0], "O55": [8.14, 7.61, 2.1], "O56": [1.34, 7.93, 8.83], "O57": [5.59, 1.83, 9.49], "O58": [9.43, 2.62, 5.8], "O59": [5.1, 4.12, 5.14], "O60": [5.49, 11.17, 4.68], "O61": [5.88, 7.73, 0.26], "O62": [5.42, 10.62, 7.65], "O63": [3.34, 3.02, 9.01], "O64": [6.24, 2.22, 3.41], "O65": [7.73, 0.83, 7.91], "O66": [9.6, 9.26, 8.29], "O67": [8.37, 7.79, 5.57], "O68": [8.86, 3.25, 8.81], "O69": [8.22, 0.63, 4.18], "O70": [10.38, 9.05, 2.5], "O71": [9.11, 6.4, 3.88], "O72": [7.87, 10.01, 6.6], "Ti73": [10.1, 7.09, 2.41], "Ti74": [6.88, 0.27, 3.06], "Ti75": [0.61, 5.41, 10.81], "Ti76": [2.98, 2.71, 10.76], "Ti77": [8.49, 1.1, 5.98], "Ti78": [5.48, 0.38, 0.22], "Ti79": [4.95, 5.67, 3.89], "Ti80": [7.42, 7.51, 3.91], "Ti81": [9.43, 6.11, 5.74], "Ti82": [3.8, 7.49, 6.71], "Ti83": [4.58, 8.16, 1.65], "Ti84": [1.9, 1.37, 3.67], "Ti85": [1.07, 6.27, 8.04], "Ti86": [3.83, 9.94, 8.34], "Ti87": [7.85, 9.9, 8.75], "Ti88": [0.51, 3.39, 6.18], "Ti89": [2.47, 10.56, 0.81], "Ti90": [1.44, 9.22, 3.44], "Ti91": [6.04, 1.59, 7.64], "Ti92": [1.59, 10.61, 6.23], "Ti93": [5.01, 2.14, 4.78], "Ti94": [0.11, 8.61, 9.93], "Ti95": [6.15, 4.94, 6.49], "Ti96": [5.8, 7.1, 9.22], "Ti97": [2.7, 2.28, 7.46], "Ti98": [3.92, 4.97, 1.14], "Ti99": [9.79, -0.08, 1.13], "Ti100": [6.17, 9.84, 5.77], "Ti101": [9.58, 9.05, 6.4], "Ti102": [9.91, 3.35, 2.09], "Ti103": [5.78, 3.96, 9.72], "Ti104": [6.61, 3.27, 1.87], "Ti105": [2.11, 5.84, 4.5], "Ti106": [8.69, 4.97, 8.52], "Ti107": [7.34, 8.94, 0.95], "Ti108": [10.29, 2.3, 9.58], "Au109": [4.19, 9.52, 3.57]}}, "gap_in_hse06_ev": 4.27, "gap_in_r2scan_ev": 3.01, "levels": [{"charges": "+3/+2", "above_valence_edge_in_hse06_ev": 2.19, "below_conduction_edge_in_hse06_ev": 2.08, "above_valence_edge_in_r2scan_ev": 1.51}, {"charges": "+2/+1", "above_valence_edge_in_hse06_ev": 2.28, "below_conduction_edge_in_hse06_ev": 1.99, "above_valence_edge_in_r2scan_ev": 1.58}, {"charges": "+1/0", "above_valence_edge_in_hse06_ev": 3.6, "below_conduction_edge_in_hse06_ev": 0.67, "above_valence_edge_in_r2scan_ev": 2.81, "notes_on_hse06": ["Here a carrier lies mainly on the film's atoms beyond the defect's first neighbours at charge 0, in a trap that the film has anyway or that the defect made."]}, {"charges": "0/−1", "above_valence_edge_in_hse06_ev": 3.42, "below_conduction_edge_in_hse06_ev": 0.85, "above_valence_edge_in_r2scan_ev": 2.43, "notes_on_hse06": ["Here a carrier lies mainly on the film's atoms beyond the defect's first neighbours at charge 0, in a trap that the film has anyway or that the defect made."]}, {"charges": "+1/−1", "above_valence_edge_in_hse06_ev": 3.51, "below_conduction_edge_in_hse06_ev": 0.76, "above_valence_edge_in_r2scan_ev": 2.62}], "vertical_levels": [{"from_charge": "+3", "to_charge": "+2", "above_valence_edge_in_hse06_ev": 3.37, "below_conduction_edge_in_hse06_ev": 0.9}, {"from_charge": "+2", "to_charge": "+3", "above_valence_edge_in_hse06_ev": 0.92, "below_conduction_edge_in_hse06_ev": 3.34}, {"from_charge": "+2", "to_charge": "+1", "above_valence_edge_in_hse06_ev": 3.4, "below_conduction_edge_in_hse06_ev": 0.87}, {"from_charge": "+1", "to_charge": "+2", "above_valence_edge_in_hse06_ev": 0.68, "below_conduction_edge_in_hse06_ev": 3.59}, {"from_charge": "−1", "to_charge": "0", "above_valence_edge_in_hse06_ev": 2.0, "below_conduction_edge_in_hse06_ev": 2.27}], "u_by_charge_in_hse06_ev": {"+2": 0.09}, "states_in_hse06": [{"charge": "+3", "unpaired_electrons": 0, "carriers": "on or beside the defect", "lowest_of_the_charges_tried_at_fermi_levels": "below 2.19 eV", "formation_energy_in_r2scan_ev": -2.53, "correction_included_in_hse06_ev": 1.4, "bonds_of_the_added_Au": "O at 1.97, O at 1.98, O at 1.98, O at 2.01 Å", "unpaired_electrons_tried_in_either_method": [0, 2], "starts": {"HSE06": 1, "r²SCAN": 11}, "largest_force_ev_per_angstrom": 0.027, "relaxed_positions_of_atoms_that_moved_over_0.15_angstrom": {"O6": [2.28, 3.56, 6.25], "O7": [2.59, 10.43, 4.44], "O40": [3.54, 10.18, 10.09], "O41": [3.12, 4.94, 3.48], "O42": [10.26, 10.92, 6.72], "O43": [1.35, 1.36, 5.32], "O45": [6.7, 1.66, 5.88], "O52": [5.53, 9.87, 1.85], "O69": [8.36, 0.57, 4.24], "Ti74": [7.09, 0.3, 3.12], "Ti83": [4.59, 7.98, 1.53], "Ti89": [2.37, 10.65, 0.63], "Ti90": [1.3, 9.12, 3.45], "Au109": [4.21, 10.17, 3.33]}}, {"charge": "+2", "unpaired_electrons": 1, "carriers": "on or beside the defect", "lowest_of_the_charges_tried_at_fermi_levels": "above 2.19 eV and below 2.28 eV", "formation_energy_in_r2scan_ev": -1.02, "correction_included_in_hse06_ev": 0.87, "bonds_of_the_added_Au": "O at 2.06, O at 2.10, O at 2.13, O at 2.20 Å", "atoms_with_most_spin": [{"atom": "Au109", "spin": 0.52}, {"atom": "O52", "spin": 0.12, "from_the_added_atom_angstrom": 2.2, "bonds": "Ti at 2.06, Ti at 2.08, Ti at 2.09, Au at 2.20 Å"}, {"atom": "O10", "spin": 0.11, "from_the_added_atom_angstrom": 2.1, "bonds": "Ti at 2.03, Ti at 2.07, Au at 2.10, Ti at 2.18 Å"}, {"atom": "O7", "spin": 0.1, "from_the_added_atom_angstrom": 2.1, "bonds": "Ti at 1.95, Ti at 2.05, Ti at 2.05, Au at 2.13 Å"}], "other_minima": [{"uncorrected_energy_over_this_in_hse06_ev": 0.35, "unpaired_electrons": 1}], "unpaired_electrons_tried_in_either_method": [1], "starts": {"HSE06": 2, "r²SCAN": 13}, "largest_force_ev_per_angstrom": 0.03, "relaxed_positions_of_atoms_that_moved_over_0.15_angstrom": {"O40": [3.55, 10.17, 10.09], "Ti74": [7.07, 0.31, 3.14], "Ti83": [4.58, 8.02, 1.53], "Ti90": [1.3, 9.15, 3.45], "Au109": [4.25, 10.19, 3.4]}}, {"charge": "+1", "unpaired_electrons": 0, "carriers": "on or beside the defect", "lowest_of_the_charges_tried_at_fermi_levels": "above 2.28 eV and below 3.51 eV", "formation_energy_in_r2scan_ev": 0.56, "correction_included_in_hse06_ev": 0.41, "bonds_of_the_added_Au": "O at 2.08, O at 2.16, O at 2.43 Å", "unpaired_electrons_tried_in_either_method": [0, 2], "starts": {"HSE06": 2, "r²SCAN": 17}, "largest_force_ev_per_angstrom": 0.016, "relaxed_positions_of_atoms_that_moved_over_0.15_angstrom": {"O6": [2.33, 3.49, 6.23], "O7": [2.56, 10.43, 4.39], "O9": [0.69, 9.85, 0.07], "O10": [2.74, 9.13, 1.72], "O12": [2.58, 11.28, 7.66], "O20": [3.44, 6.68, 1.01], "O21": [10.49, 7.38, 6.7], "O24": [3.5, 6.45, 4.95], "O27": [0.89, 2.74, 3.08], "O30": [0.16, 7.09, 0.58], "O34": [9.44, 1.55, 1.89], "O35": [2.48, 6.2, 7.15], "O36": [9.4, 0.96, 10.18], "O37": [1.28, 7.23, 3.33], "O39": [1.78, 5.5, 9.6], "O40": [3.55, 10.24, 9.99], "O41": [3.19, 4.96, 3.03], "O43": [1.37, 1.33, 5.26], "O44": [0.53, 9.23, 5.05], "O52": [5.57, 9.8, 1.64], "O54": [5.14, 7.44, 3.02], "Ti82": [3.78, 7.36, 6.8], "Ti83": [4.39, 8.1, 1.47], "Ti85": [1.05, 6.34, 8.17], "Ti89": [2.37, 10.56, 0.59], "Ti90": [1.36, 9.25, 3.31], "Ti105": [2.0, 5.76, 4.11], "Au109": [4.06, 9.03, 4.01]}}, {"charge": "0", "unpaired_electrons": 1, "carriers": "some trapped elsewhere in the film", "formation_energy_in_r2scan_ev": 3.37, "bonds_of_the_added_Au": "O at 2.12, O at 2.21, O at 2.43 Å", "atoms_with_most_spin": [{"atom": "Ti90", "spin": 0.81, "from_the_added_atom_angstrom": 2.8, "bonds": "O at 1.91, O at 2.00, O at 2.04, O at 2.09, O at 2.12, O at 2.17 Å"}], "unpaired_electrons_tried_in_either_method": [1], "starts": {"HSE06": 1, "r²SCAN": 13}, "largest_force_ev_per_angstrom": 0.013, "relaxed_positions_of_atoms_that_moved_over_0.15_angstrom": {"O6": [2.33, 3.51, 6.23], "O9": [0.74, 9.84, 0.04], "O10": [2.82, 9.15, 1.69], "O12": [2.57, 11.3, 7.67], "O18": [1.52, 1.38, -0.35], "O20": [3.46, 6.68, 1.03], "O24": [3.52, 6.48, 4.94], "O27": [0.86, 2.76, 3.1], "O30": [0.18, 7.06, 0.58], "O34": [9.45, 1.53, 1.92], "O35": [2.45, 6.23, 7.11], "O36": [9.43, 0.95, 10.2], "O39": [1.75, 5.45, 9.58], "O40": [3.6, 10.3, 9.98], "O41": [3.19, 4.96, 3.05], "O43": [1.32, 1.38, 5.27], "O54": [5.18, 7.45, 3.03], "Ti83": [4.42, 8.11, 1.47], "Ti89": [2.38, 10.59, 0.62], "Ti105": [2.0, 5.74, 4.16], "Au109": [4.08, 9.08, 4.03]}}, {"charge": "−1", "unpaired_electrons": 0, "carriers": "on or beside the defect", "lowest_of_the_charges_tried_at_fermi_levels": "above 3.51 eV", "formation_energy_in_r2scan_ev": 5.8, "correction_included_in_hse06_ev": -0.33, "bonds_of_the_added_Au": "O at 2.39, Ti at 2.49, Ti at 2.73, Ti at 2.78, Ti at 2.83 Å", "other_minima": [{"uncorrected_energy_over_this_in_hse06_ev": 0.05, "unpaired_electrons": 0}, {"uncorrected_energy_over_this_in_hse06_ev": 0.2, "unpaired_electrons": 2, "carriers": "some trapped elsewhere in the film"}], "unpaired_electrons_tried_in_either_method": [0, 2], "starts": {"HSE06": 4, "r²SCAN": 13}, "largest_force_ev_per_angstrom": 0.047, "relaxed_positions_of_atoms_that_moved_over_0.15_angstrom": {"O2": [5.51, 4.64, 2.31], "O10": [2.91, 9.19, 1.86], "O11": [5.22, 6.15, 7.51], "O24": [4.01, 6.05, 5.36], "O35": [2.18, 6.53, 6.67], "O37": [1.09, 7.14, 3.49], "O41": [3.2, 5.24, 3.23], "O54": [5.54, 7.22, 2.99], "O59": [5.39, 3.97, 5.09], "O67": [8.48, 7.84, 5.44], "Ti79": [5.04, 5.52, 3.92], "Ti105": [2.2, 6.01, 4.56], "Au109": [3.57, 8.42, 4.31]}}]}